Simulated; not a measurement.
{"formula": "Y3Pt3InSn2", "space_group": "Amm2", "property": "plasma frequency and Fermi velocity", "method": {"name": "r²SCAN", "program": "The DFT code and BoltzTraP2 26.3.1", "known_error": "In our tests on 28 metals, its plasma frequencies missed the measured ones by 13% in the median and were mostly too high, most of all in the magnets Fe and FeSn, at 1.7 and 2.6 times the measured."}, "notes": ["BoltzTraP2 interpolated the bands from 190 irreducible k-points. The sums over the Fermi surface are at 300 K, without spin–orbit coupling. The plasma frequency is Drude's, unscreened. All electrons are taken to have one mean free path λ, which isn't calculated. Correlations that make electrons heavier are left out."], "structure": {"cell": {"a": 3.891, "b": 13.17, "c": 7.59}, "sites": [["Y", "2a", 0, 0, 0], ["Y", "4d", 0, 0.2009, 0.3876], ["Pt", "2a", 0, 0, 0.5972], ["Pt", "4e", 0.5, 0.1674, 0.0901], ["In", "2b", 0.5, 0, 0.3302], ["Sn", "4e", 0.5, 0.1307, 0.7209]], "relaxed_in": "r²SCAN", "starting_structure": "a calculated one from the Open Quantum Materials Database"}, "values": {"plasma_frequency_eV": 3.63, "rms_fermi_velocity_1e5_m_per_s": 5.57, "resistivity_times_mean_free_path_1e-16_ohm_m2": 21.4, "lowest_plasma_frequency_eV": 2.38, "highest_plasma_frequency_eV": 5.21, "resistivity_times_mean_free_path_along_best_axis_1e-16_ohm_m2": 10.9, "resistivity_times_mean_free_path_along_worst_axis_1e-16_ohm_m2": 45.5}, "ground_state": {"method": "r²SCAN", "program": "dft", "energy_above_hull_meV_per_atom": 0, "magnetic_order": "none"}, "notes_on_the_results": {"notes": ["The plasma frequency is 5.21 eV along a, 2.58 along c and 2.38 along b, with a root mean square of 3.63. On their own k-mesh, these sums have 0.35 states per eV and atom at the Fermi level.", "The resistivity times λ is 10.9 × 10⁻¹⁶ Ω m² along a, 38.3 along c and 45.5 along b, with a harmonic mean of 21.4."]}, "run_times": {"this_property": ["r²SCAN single point with band energies (9 atoms, 240 k-points, bands at 73 k-points): 31 s on 4 vCPUs (AMD EPYC).", "r²SCAN single point with band energies, 2 runs (9 atoms, 240 k-points): 14 s (bands at 190 k-points) and 26 s (bands at 320 k-points) on 16 vCPUs (AMD EPYC).", "BoltzTraP2, band interpolation and Boltzmann transport, 2 runs (9 atoms, 5 bands): 4 s (73 irreducible k-points) and 5 s (190 irreducible k-points) on 4 vCPUs (AMD EPYC).", "Together these used 13 vCPU-minutes."]}}